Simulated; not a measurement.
{"material": "amorphous Ge₄₁As₂₈Te₃₁", "nominal_atomic_percent": {"As": 28.0, "Ge": 41.0, "Te": 31.0}, "how_its_cells_were_made": "A learned potential (a NEP) cooled 6 melts of about 100 atoms (starting temperature 1200 K) at 0.7 K/ps, under 0.3 GPa, and another, PET-MAD, annealed them. VASP, in r²SCAN+rVV10 without spin, then relaxed each glass's atoms and volume at 0 K. The melts were cooled under a load, which was chosen to bring six trial glasses near their measured densities. So fast a quench leaves more disorder than a real glass has, and the composition may really crystallise or unmix.", "cells": 6, "density": {"method": "The volume that VASP's r²SCAN+rVV10 gave after the learned potential's quench.", "known_error": "It was about 4% under the measured density in 32 chalcogenide glasses and films.", "g_per_cm3": 5.36}, "thermal_conductivity": {"method": "Calculated by the harmonic theory of Allen and Feldman, in r²SCAN+rVV10 without spin, by our plane-wave PAW DFT code. That relaxed each cell's atoms again at its volume, to 0.003 eV/Å, and found its force constants by perturbation theory, at 300 eV and Γ. They were interpolated to 4×4×4 wavevectors. The long-ranged forces of the Born charges are left out in every cell, where the filled and empty levels at that k-point, which may be a defect's, lie within 0.5 eV, and the levels there are smeared by 0.05 eV. A mode's diffusivity sums its couplings to the others by the heat flux, and we gave that sum's delta function a Gaussian's standard deviation of 0.4 to 0.42 meV, which is four spacings of the lower half of the modes. The modes have Bose–Einstein statistics, and the structure is frozen at every temperature. Anharmonicity, the long free paths of sound waves, any electrons' heat and a film's interfaces are left out.", "known_error": "It usually reads low, and it failed its check on changes. For about 35 chalcogenide glasses and films at room temperature, it gave a median of about 0.75 of the measured value, and 0.6 to 1.15 for eight in ten. Most bulk selenides read about 0.7, as did Ge₂Sb₂Te₅, the best-measured film, while one laboratory's films and two Te-rich glasses mostly read high. It followed the changes among bulk Ge–Ga–Se glasses, but among like tellurides it did worse than assuming none. Other temperatures are unchecked, and many such glasses soften or crystallise below 600 K.", "numerical_tests": "In tests on about ten chalcogenide cells, another k-point moved the value at 300 K by up to 4%, and the recommended 500 eV by about 1% at most. Leaving out the Born charges' forces lowered it by 2 to 6%. VASP's force constants, with our own sum, gave 7% more in one cell. Twice the atoms moved GeSe₂'s by −1 ± 3%.", "cautions": ["Some of these results are doubtful; see the notes after them."], "at_300_k_w_per_m_k": 0.18, "its_standard_error_over_the_cells": 0.004, "by_cell_at_300_k_w_per_m_k": {"1": 0.189, "2": 0.171, "3": 0.193, "4": 0.167, "5": 0.182, "6": 0.178}, "thermal_diffusivity_at_300_k_mm2_per_s": 0.127, "by_temperature_w_per_m_k": {"100 K": 0.163, "150 K": 0.173, "200 K": 0.177, "250 K": 0.179, "300 K": 0.18, "400 K": 0.181, "500 K": 0.182, "600 K": 0.182}, "notes_on_the_results": {"cautions": ["In cell 4, some interpolated modes away from Γ are imaginary, and are left out."]}}, "minimum_thermal_conductivity": {"method": "Cahill and Pohl's formula, for comparison, with the speeds of sound from Voigt's averages of VASP's r²SCAN+rVV10 elastic constants. For those a learned potential proposed how the ions follow a strain.", "known_error": "It reads high. For about 35 chalcogenides, the value at 300 K was a median 1.3 times the measured one, and 1.1 to 2.1 for eight in ten. Such cells' Young's moduli average about 14% under the measured ones, so the speeds are probably a little low.", "longitudinal_and_transverse_speeds_km_per_s": [2.85, 1.6], "at_300_k_w_per_m_k": 0.36, "at_high_temperature_w_per_m_k": 0.36}, "thermodynamics": {"method": "Our harmonic sums over the same r²SCAN+rVV10 modes of our DFT code, at constant volume.", "known_error": "They weren't checked against measurements. They leave out anharmonicity, expansion, the glass transition and the configurational entropy.", "heat_capacity_j_per_g_k": {"100 K": 0.2, "150 K": 0.235, "200 K": 0.251, "250 K": 0.26, "300 K": 0.264, "400 K": 0.269, "500 K": 0.272, "600 K": 0.273}, "vibrational_entropy_at_300_k_j_per_k_and_mole_of_atoms": 41.6, "zero_point_energy_mev_per_atom": 24.8}, "vibrations": {"method": "Our sums over the same harmonic r²SCAN+rVV10 modes and Allen–Feldman diffusivities of our DFT code, with the cells pooled. A participation ratio is 1 where all atoms share a mode's energy equally.", "known_error": "They weren't checked against measurements. In four cells of various glasses, VASP's wavenumbers agreed within about 5 cm⁻¹ (root mean square). So small a cell describes the lowest band poorly, and overstates a localised mode's participation ratio.", "columns": ["per cent of the modes", "their mean diffusivity in mm²/s", "per cent of the conductivity at 300 K", "their mean participation ratio at Γ"], "by_wavenumber_per_cm": {"0 to 20": [1.3, 0.718, 7.8, 0.3], "20 to 40": [7.3, 0.337, 20.1, 0.38], "40 to 60": [11.8, 0.243, 23.4, 0.41], "60 to 80": [12.7, 0.19, 19.6, 0.47], "80 to 100": [10.4, 0.142, 11.9, 0.46], "100 to 120": [6.0, 0.096, 4.6, 0.36], "120 to 140": [5.7, 0.059, 2.7, 0.27], "140 to 160": [6.0, 0.049, 2.3, 0.21], "160 to 180": [6.1, 0.034, 1.6, 0.18], "180 to 200": [7.0, 0.03, 1.6, 0.16], "200 to 220": [7.4, 0.03, 1.7, 0.17], "220 to 240": [8.6, 0.027, 1.7, 0.18], "240 to 260": [6.5, 0.017, 0.8, 0.12], "260 to 280": [2.8, 0.007, 0.1, 0.06], "280 to 300": [0.3, 0.003, 0.0, 0.04], "300 to 320": [0.1, 0.002, 0.0, 0.03]}}, "run_times": ["r²SCAN+rVV10 relaxation, perturbation theory and Allen–Feldman sums in our DFT code, 6 runs (100 atoms): 705 to 938 s each on 16 vCPUs (AMD EPYC)."]}